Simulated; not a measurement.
{"material": "Ta₂B on AlN(0001)", "family": "contacts to nitride semiconductors", "design": {"semiconductor": "AlN", "face": "(0001)", "contact": "Ta2B"}, "name": "Ta₂B on AlN(0001)", "semiconductor": "AlN", "semiconductor_face": "(0001)", "contact": "Ta2B", "contact_structure": "relaxed from COD 1511330", "contact_space_group": "I4/mcm", "spin": "none, so any magnetic order is left out", "terminating_element": null, "segregated_element": null, "method": "Periodic cells of alternating semiconductor and contact, each with two interfaces and its own orientation of the contact, which takes the strain. The learned potential PET-MAD chose each cell's endings and arrangement. Our DFT code then relaxed all but the semiconductor's middle in r²SCAN (PAW, 480 eV). A barrier joins r²SCAN's Fermi level to the bulk's HSE06 band edges through the electrostatic potential in that middle, with spin–orbit coupling in the valence edge. It is the named face's, and the interface energy is the mean of that face's and the opposite one's. The interface energy is against the bulk semiconductor and the strained contact, whose strain energy is the learned potential's, at the chemical potentials given, which are in the middle of any range that is left free, and against the pure element for any added atoms. That with no reservoir has each cell at the potentials that favour it least, of those that the two crystals allow. A relaxation has settled once its forces are under 0.12 eV/Å and the next step promises under 0.03 eV, or once they are under 0.35 eV/Å and two steps have gained under 0.03 eV.", "check_against_measurements": {"summary": "This method failed its comparison with measurements on such contacts. Against published electron barriers of 13 contacts on GaN and AlN, it was 1.16 eV off (root mean square), though studies of n-type and p-type layers differ by more than that among themselves. Within one study, the difference between two contacts was 1.00 eV off, which is worse than the 0.42 eV of predicting none. AlGaN₂, BN, most compounds and interface energies are unchecked. That comparison came before the search was made to favour stoichiometric faces, and a rerun of most of its cases was still worse than predicting none. The calculated gaps of GaN and AlN are 3.15 and 5.61 eV, against a measured 3.43 (Liu et al., MRS Proceedings) and 6.02 (Physical Review B 82, 075208, 2010). So these values are this method's, and aren't known to be a real contact's.", "properties": {}}, "notes": ["on this polar face the barrier is rough, as the potential's slope in the semiconductor's middle is followed in a straight line to the face", "every interface is clean and at 0 K; the search lets the outer 3 to 4 Å of each crystal mix, which for a reactive metal can take up most or all of the contact, as that may be only 11 Å thick", "the search is short and can miss the lowest arrangement, and the barriers have no image lowering or band bending", "the k-mesh is shifted to leave out the zone's centre, so states at a band's very edge aren't sampled; a negative barrier means that the Fermi level lies in the band, and its size is rough", "VASP supplied the band edges' small steps from the k-mesh to the true extrema, and the spin–orbit shift", "in choosing the cells, any more or less N than a stoichiometric face has was priced at whichever end of the semiconductor's range of chemical potentials favours it least", "the search could add or remove outer atoms, so the element that meets the contact needn't be the one that usually ends this face"], "electron_barrier_eV": 3.01, "hole_barrier_eV": 2.6, "hse06_band_gap_eV": 5.61, "interface_energy_J_per_m2": 3.16, "interface_energy_with_no_reservoir_J_per_m2": 3.46, "values_are": "means over the cells", "cells_without_a_result": 0, "barrier_standard_error_eV": 0.46, "barrier_standard_error_is": "from these cells' scatter", "chemical_potentials_against_the_elements_eV": {"Al": -1.63, "N": -1.63, "Ta": -0.44, "B": -0.88}, "cells": [{"contact_face": "(110)", "contact_strains_percent": [0.4, -2.5], "area_angstrom2": 58.5, "formula": "Al63B18N63Ta42", "electron_barrier_eV": 3.47, "hole_barrier_eV": 2.14, "interface_energy_J_per_m2": 3.15, "rough_electron_barrier_at_the_opposite_face_eV": 1.66, "k_mesh": [4, 4, 1], "largest_force_eV_per_angstrom": 0.07, "relaxation_settled": true, "thickest_mixed_layer_angstrom": 0.0, "contact_atoms": 60, "contact_atoms_over_3.6_angstrom_from_the_semiconductors": 45, "structure_from_the_learned_potential": {"lattice_angstrom": [[-1.553, 8.069, 0.0], [-6.212, -5.38, 0.0], [-1.008, -4.509, 37.208]], "species": ["Ta", "Ta", "Ta", "B", "B", "B", "B", "B", "B", "Ta", "Ta", "Ta", "Ta", "Ta", "Ta", "Ta", "Ta", "Ta", "N", "N", "N", "N", "N", "N", "N", "Al", "Al", "Al", "Al", "Al", "Al", "Al", "N", "N", "N", "N", "N", "N", "N", "Al", "Al", "Al", "Al", "Al", "Al", "Al", "N", "N", "N", "N", "N", "N", "N", "Al", "Al", "Al", "Al", "Al", "Al", "Al", "N", "N", "N", "N", "N", "N", "N", "Al", "Al", "Al", "Al", "Al", "Al", "Al", "N", "N", "N", "N", "N", "N", "N", "Al", "Al", "Al", "Al", "Al", "Al", "Al", "N", "N", "N", "N", "N", "N", "N", "Al", "Al", "Al", "Al", "Al", "Al", "Al", "N", "N", "N", "N", "N", "N", "N", "Al", "Al", "Al", "Al", "Al", "Al", "Al", "N", "N", "N", "N", "N", "N", "N", "Al", "Al", "Al", "Al", "Al", "Al", "Al", "N", "N", "N", "N", "N", "N", "N", "Al", "Al", "Al", "Al", "Al", "Al", "Al", "Ta", "Ta", "Ta", "Ta", "Ta", "Ta", "Ta", "Ta", "Ta", "B", "B", "B", "B", "B", "B", "Ta", "Ta", "Ta", "Ta", "Ta", "Ta", "Ta", "Ta", "Ta", "Ta", "Ta", "Ta", "B", "B", "B", "B", "B", "B", "Ta", "Ta", "Ta", "Ta", "Ta", "Ta", "Ta", "Ta", "Ta"], "cartesian_positions_angstrom": [[-5.75, 1.762, -14.892], [-2.634, -1.806, -14.884], [-1.084, 2.678, -14.871], [-3.504, 2.434, -14.246], [-4.764, 3.892, -14.244], [-1.665, 0.292, -14.206], [-1.968, 6.934, -14.205], [-5.074, -2.048, -14.178], [-6.307, -0.609, -14.174], [-5.657, -4.423, -13.438], [-2.534, 4.56, -13.434], [-4.089, 0.057, -13.419], [-2.062, 1.863, -12.321], [-3.635, -2.693, -12.305], [-6.72, 0.92, -12.3], [-4.667, 2.693, -12.2], [-1.572, -0.878, -12.162], [-6.194, -1.764, -12.091], [-1.493, 2.678, -10.365], [-6.248, -0.046, -10.36], [-4.674, -2.629, -10.358], [-1.567, 7.908, -10.326], [-2.965, 0.056, -10.318], [-3.233, 5.466, -10.32], [-4.658, 2.686, -10.138], [-6.177, -3.688, -9.77], [-1.654, 4.503, -9.766], [-4.59, -0.82, -9.757], [-3.066, 1.797, -9.626], [-4.687, 4.508, -9.618], [-6.221, 1.75, -9.615], [-1.552, -0.902, -9.494], [-6.198, -3.609, -7.862], [-1.577, 4.48, -7.859], [-4.649, -0.875, -7.853], [-3.091, 1.794, -7.772], [-6.217, 1.778, -7.764], [-4.669, 4.493, -7.766], [-1.552, -0.898, -7.678], [-1.531, 2.689, -7.197], [-4.672, -2.672, -7.194], [-6.223, -0.022, -7.192], [-4.658, 2.688, -7.161], [-3.104, 5.361, -7.134], [-7.751, 2.7, -7.134], [-3.121, 0.006, -7.134], [-4.665, -2.683, -5.305], [-6.217, -0.01, -5.304], [-3.116, 0.001, -5.268], [-4.658, 2.688, -5.284], [0.007, 0.007, -5.267], [-1.543, 2.69, -5.307], [-3.103, 5.369, -5.268], [-6.209, -3.581, -4.666], [-1.55, 4.476, -4.666], [-4.666, -0.897, -4.666], [-6.209, 1.787, -4.67], [-1.553, -0.897, -4.668], [-3.102, 1.798, -4.671], [-4.666, 4.482, -4.671], [-6.212, -3.586, -2.781], [-1.553, 4.483, -2.781], [-4.659, -0.897, -2.781], [-6.212, 1.793, -2.781], [-1.553, -0.897, -2.781], [-3.106, 1.793, -2.781], [-4.659, 4.483, -2.781], [-4.659, -2.69, -2.193], [-6.212, 0.0, -2.193], [-3.106, 0.0, -2.193], [-4.659, 2.69, -2.193], [0.0, 0.0, -2.193], [-1.553, 2.69, -2.193], [-3.106, 5.38, -2.193], [-4.659, -2.69, -0.294], [-6.212, 0.0, -0.294], [-3.106, 0.0, -0.294], [-4.659, 2.69, -0.294], [0.0, 0.0, -0.294], [-1.553, 2.69, -0.294], [-3.106, 5.38, -0.294], [-6.212, -3.586, 0.294], [-1.553, 4.483, 0.294], [-4.659, -0.897, 0.294], [-6.212, 1.793, 0.294], [-1.553, -0.897, 0.294], [-3.106, 1.793, 0.294], [-4.659, 4.483, 0.294], [-6.212, -3.586, 2.193], [-1.553, 4.483, 2.193], [-4.659, -0.897, 2.193], [-6.212, 1.793, 2.193], [-1.553, -0.897, 2.193], [-3.106, 1.793, 2.193], [-4.659, 4.483, 2.193], [-4.659, -2.69, 2.781], [-6.212, 0.0, 2.781], [-3.106, 0.0, 2.781], [-4.659, 2.69, 2.781], [0.0, 0.0, 2.781], [-1.553, 2.69, 2.781], [-3.106, 5.38, 2.781], [-4.66, -2.683, 4.688], [-6.206, -0.002, 4.688], [-3.111, -0.004, 4.687], [-4.663, 2.688, 4.69], [0.0, 0.0, 4.679], [-1.55, 2.688, 4.691], [-3.106, 5.384, 4.69], [-6.203, -3.592, 5.262], [-1.548, 4.487, 5.257], [-4.658, -0.896, 5.286], [-6.221, 1.789, 5.264], [-1.553, -0.885, 5.262], [-3.107, 1.788, 5.257], [-4.664, 4.486, 5.258], [-3.104, 1.787, 7.162], [-1.549, 4.491, 7.164], [-4.666, 4.485, 7.164], [-1.551, -0.871, 7.172], [-6.192, -3.598, 7.173], [-6.231, 1.783, 7.175], [-4.658, -0.896, 7.231], [-1.538, 2.687, 7.693], [-3.112, 5.399, 7.696], [-4.669, 2.679, 7.7], [-6.225, 0.007, 7.774], [-4.657, -2.704, 7.774], [-3.093, 0.011, 7.777], [-1.553, 8.071, 7.779], [-1.512, 2.689, 9.57], [-3.13, 5.423, 9.574], [-4.68, 2.655, 9.579], [-4.656, -2.72, 9.73], [-3.084, 0.022, 9.735], [-6.239, 0.005, 9.734], [-7.762, 2.69, 9.75], [-1.648, 4.446, 10.189], [-4.581, 4.426, 10.204], [-3.092, 1.894, 10.205], [-4.661, -0.903, 10.284], [-6.25, -3.576, 10.338], [-6.183, 1.813, 10.343], [-1.542, -0.926, 10.355], [-7.159, -0.005, 12.724], [-4.164, -3.562, 12.746], [-2.599, 0.843, 12.744], [-3.064, 3.6, 12.803], [-7.743, 2.687, 12.788], [-4.598, -0.883, 13.081], [-3.533, 6.295, 13.921], [-5.113, 1.843, 13.923], [-6.678, -2.664, 13.93], [-4.514, 4.192, 14.753], [-2.681, 2.072, 14.746], [-1.406, 0.607, 14.748], [-7.34, 1.18, 14.753], [-6.104, -0.262, 14.799], [-4.2, -2.448, 14.805], [-2.098, 4.436, 15.425], [-6.756, 3.538, 15.424], [-3.632, -0.037, 15.469], [-4.109, 2.687, 16.777], [-2.558, 7.169, 16.777], [-5.658, -1.791, 16.767], [-4.609, 5.381, 16.857], [-1.509, 1.803, 16.837], [-6.175, 0.915, 16.852], [-6.702, 3.583, 18.186], [-3.594, -0.003, 18.201], [-2.044, 4.48, 18.187], [-4.37, -2.261, 18.876], [-2.819, 2.23, 18.879], [-7.485, 1.337, 18.88], [-4.383, 4.031, 18.883], [-1.27, 0.442, 18.881], [-5.938, -0.451, 18.874], [-3.589, 6.276, 19.571], [-6.696, -2.689, 19.563], [-5.148, 1.795, 19.569], [-5.66, 4.482, 20.985], [-2.554, 0.897, 20.986], [-7.214, 0.0, 20.975], [-4.615, -0.887, 20.898], [-3.066, 3.598, 20.911], [-7.725, 2.695, 20.919]]}, "structure_relaxed_in_r2scan": {"lattice_angstrom": [[-1.553, 8.069, 0.0], [-6.212, -5.38, 0.0], [-0.991, -4.536, 37.335]], "species": ["Ta", "Ta", "Ta", "B", "B", "B", "B", "B", "B", "Ta", "Ta", "Ta", "Ta", "Ta", "Ta", "Ta", "Ta", "Ta", "N", "N", "N", "N", "N", "N", "N", "Al", "Al", "Al", "Al", "Al", "Al", "Al", "N", "N", "N", "N", "N", "N", "N", "Al", "Al", "Al", "Al", "Al", "Al", "Al", "N", "N", "N", "N", "N", "N", "N", "Al", "Al", "Al", "Al", "Al", "Al", "Al", "N", "N", "N", "N", "N", "N", "N", "Al", "Al", "Al", "Al", "Al", "Al", "Al", "N", "N", "N", "N", "N", "N", "N", "Al", "Al", "Al", "Al", "Al", "Al", "Al", "N", "N", "N", "N", "N", "N", "N", "Al", "Al", "Al", "Al", "Al", "Al", "Al", "N", "N", "N", "N", "N", "N", "N", "Al", "Al", "Al", "Al", "Al", "Al", "Al", "N", "N", "N", "N", "N", "N", "N", "Al", "Al", "Al", "Al", "Al", "Al", "Al", "N", "N", "N", "N", "N", "N", "N", "Al", "Al", "Al", "Al", "Al", "Al", "Al", "Ta", "Ta", "Ta", "Ta", "Ta", "Ta", "Ta", "Ta", "Ta", "B", "B", "B", "B", "B", "B", "Ta", "Ta", "Ta", "Ta", "Ta", "Ta", "Ta", "Ta", "Ta", "Ta", "Ta", "Ta", "B", "B", "B", "B", "B", "B", "Ta", "Ta", "Ta", "Ta", "Ta", "Ta", "Ta", "Ta", "Ta"], "cartesian_positions_angstrom": [[-5.731, 1.802, -14.927], [-2.618, -1.78, -14.93], [-1.075, 2.708, -14.91], [-3.459, 2.396, -14.267], [-4.822, 3.967, -14.256], [-1.709, 0.359, -14.238], [-1.945, 6.906, -14.238], [-5.035, -2.078, -14.22], [-6.36, -0.548, -14.209], [-5.674, -4.421, -13.489], [-2.568, 4.557, -13.484], [-4.1, 0.068, -13.489], [-2.039, 1.865, -12.311], [-3.646, -2.644, -12.308], [-6.726, 0.908, -12.312], [-4.671, 2.713, -12.22], [-1.562, -0.853, -12.187], [-6.199, -1.752, -12.148], [-1.513, 2.68, -10.35], [-6.243, -0.032, -10.356], [-4.669, -2.639, -10.352], [-1.579, 7.924, -10.268], [-2.968, 0.04, -10.239], [-3.212, 5.474, -10.255], [-4.657, 2.696, -10.142], [-6.187, -3.682, -9.773], [-1.648, 4.513, -9.76], [-4.587, -0.826, -9.758], [-3.077, 1.791, -9.623], [-4.673, 4.514, -9.62], [-6.224, 1.765, -9.626], [-1.55, -0.9, -9.481], [-6.2, -3.602, -7.836], [-1.57, 4.479, -7.828], [-4.657, -0.88, -7.825], [-3.093, 1.802, -7.746], [-6.212, 1.778, -7.749], [-4.673, 4.49, -7.745], [-1.55, -0.897, -7.641], [-1.531, 2.691, -7.197], [-4.673, -2.673, -7.195], [-6.222, -0.018, -7.192], [-4.659, 2.689, -7.165], [-3.104, 5.362, -7.144], [-7.749, 2.7, -7.144], [-3.122, 0.007, -7.147], [-4.664, -2.68, -5.292], [-6.218, -0.009, -5.29], [-3.117, 0.003, -5.261], [-4.659, 2.69, -5.273], [0.009, 0.01, -5.259], [-1.542, 2.688, -5.293], [-3.104, 5.366, -5.259], [-6.207, -3.581, -4.671], [-1.551, 4.476, -4.671], [-4.665, -0.895, -4.672], [-6.209, 1.788, -4.676], [-1.552, -0.897, -4.68], [-3.103, 1.798, -4.677], [-4.666, 4.483, -4.676], [-6.212, -3.586, -2.781], [-1.553, 4.483, -2.781], [-4.659, -0.897, -2.781], [-6.212, 1.793, -2.781], [-1.553, -0.897, -2.781], [-3.106, 1.793, -2.781], [-4.659, 4.483, -2.781], [-4.659, -2.69, -2.193], [-6.212, 0.0, -2.193], [-3.106, 0.0, -2.193], [-4.659, 2.69, -2.193], [0.0, 0.0, -2.193], [-1.553, 2.69, -2.193], [-3.106, 5.38, -2.193], [-4.659, -2.69, -0.294], [-6.212, 0.0, -0.294], [-3.106, 0.0, -0.294], [-4.659, 2.69, -0.294], [0.0, 0.0, -0.294], [-1.553, 2.69, -0.294], [-3.106, 5.38, -0.294], [-6.212, -3.586, 0.294], [-1.553, 4.483, 0.294], [-4.659, -0.897, 0.294], [-6.212, 1.793, 0.294], [-1.553, -0.897, 0.294], [-3.106, 1.793, 0.294], [-4.659, 4.483, 0.294], [-6.212, -3.586, 2.193], [-1.553, 4.483, 2.193], [-4.659, -0.897, 2.193], [-6.212, 1.793, 2.193], [-1.553, -0.897, 2.193], [-3.106, 1.793, 2.193], [-4.659, 4.483, 2.193], [-4.659, -2.69, 2.781], [-6.212, 0.0, 2.781], [-3.106, 0.0, 2.781], [-4.659, 2.69, 2.781], [0.0, 0.0, 2.781], [-1.553, 2.69, 2.781], [-3.106, 5.38, 2.781], [-4.658, -2.687, 4.676], [-6.211, -0.004, 4.675], [-3.11, 0.0, 4.675], [-4.66, 2.689, 4.675], [-0.0, -0.0, 4.669], [-1.552, 2.691, 4.675], [-3.106, 5.379, 4.675], [-6.209, -3.588, 5.27], [-1.552, 4.484, 5.28], [-4.66, -0.896, 5.286], [-6.215, 1.789, 5.271], [-1.554, -0.894, 5.268], [-3.105, 1.793, 5.275], [-4.661, 4.482, 5.276], [-3.102, 1.793, 7.169], [-1.554, 4.486, 7.176], [-4.664, 4.479, 7.171], [-1.554, -0.89, 7.154], [-6.206, -3.591, 7.159], [-6.218, 1.787, 7.16], [-4.662, -0.894, 7.194], [-1.54, 2.685, 7.763], [-3.114, 5.392, 7.756], [-4.667, 2.677, 7.76], [-6.221, 0.01, 7.792], [-4.665, -2.698, 7.779], [-3.094, 0.003, 7.775], [-1.554, 8.067, 7.762], [-1.518, 2.681, 9.647], [-3.133, 5.409, 9.639], [-4.677, 2.658, 9.644], [-4.669, -2.7, 9.686], [-3.084, 0.006, 9.681], [-6.229, 0.014, 9.708], [-7.77, 2.684, 9.651], [-1.612, 4.465, 10.272], [-4.639, 4.45, 10.256], [-3.097, 1.833, 10.273], [-4.654, -0.891, 10.267], [-6.209, -3.62, 10.353], [-6.235, 1.82, 10.369], [-1.531, -0.892, 10.342], [-7.179, -0.036, 12.9], [-4.132, -3.596, 12.913], [-2.593, 0.87, 12.922], [-3.066, 3.589, 12.902], [-7.724, 2.668, 12.966], [-4.587, -0.897, 13.104], [-3.538, 6.281, 14.065], [-5.121, 1.824, 14.065], [-6.662, -2.679, 14.086], [-4.478, 4.163, 14.905], [-2.708, 2.123, 14.901], [-1.359, 0.554, 14.912], [-7.356, 1.203, 14.902], [-6.054, -0.303, 14.939], [-4.212, -2.406, 14.946], [-2.071, 4.436, 15.574], [-6.728, 3.551, 15.586], [-3.609, -0.032, 15.602], [-4.105, 2.677, 16.909], [-2.554, 7.163, 16.909], [-5.652, -1.797, 16.904], [-4.612, 5.368, 16.975], [-1.514, 1.794, 16.967], [-6.177, 0.899, 16.973], [-6.687, 3.584, 18.316], [-3.579, -0.003, 18.317], [-2.029, 4.478, 18.314], [-4.391, -2.233, 18.992], [-2.842, 2.257, 18.998], [-7.504, 1.361, 18.996], [-4.34, 3.989, 18.993], [-1.234, 0.404, 18.993], [-5.902, -0.486, 18.99], [-3.593, 6.264, 19.678], [-6.701, -2.702, 19.672], [-5.15, 1.776, 19.673], [-5.652, 4.475, 21.075], [-2.549, 0.888, 21.086], [-7.21, -0.007, 21.074], [-4.621, -0.903, 21.026], [-3.07, 3.581, 21.034], [-7.725, 2.683, 21.039]]}}, {"contact_face": "(110)", "contact_strains_percent": [-1.4, -4.2], "area_angstrom2": 75.2, "formula": "Al81B25N81Ta55", "electron_barrier_eV": 2.55, "hole_barrier_eV": 3.06, "interface_energy_J_per_m2": 3.18, "rough_electron_barrier_at_the_opposite_face_eV": 1.77, "k_mesh": [4, 4, 1], "largest_force_eV_per_angstrom": 0.116, "relaxation_settled": true, "thickest_mixed_layer_angstrom": 0.0, "contact_atoms": 80, "contact_atoms_over_3.6_angstrom_from_the_semiconductors": 61, "structure_from_the_learned_potential": {"lattice_angstrom": [[9.318, 0.0, 0.0], [-4.659, 8.069, 0.0], [1.562, -3.187, 37.139]], "species": ["Ta", "Ta", "Ta", "Ta", "B", "B", "B", "B", "B", "B", "B", "B", "Ta", "Ta", "Ta", "Ta", "Ta", "Ta", "Ta", "Ta", "Ta", "Ta", "Ta", "Ta", "B", "N", "N", "N", "N", "N", "N", "N", "N", "N", "Al", "Al", "Al", "Al", "Al", "Al", "Al", "Al", "Al", "N", "N", "N", "N", "N", "N", "N", "N", "N", "Al", "Al", "Al", "Al", "Al", "Al", "Al", "Al", "Al", "N", "N", "N", "N", "N", "N", "N", "N", "N", "Al", "Al", "Al", "Al", "Al", "Al", "Al", "Al", "Al", "N", "N", "N", "N", "N", "N", "N", "N", "N", "Al", "Al", "Al", "Al", "Al", "Al", "Al", "Al", "Al", "N", "N", "N", "N", "N", "N", "N", "N", "N", "Al", "Al", "Al", "Al", "Al", "Al", "Al", "Al", "Al", "N", "N", "N", "N", "N", "N", "N", "N", "N", "Al", "Al", "Al", "Al", "Al", "Al", "Al", "Al", "Al", "N", "N", "N", "N", "N", "N", "N", "N", "N", "Al", "Al", "Al", "Al", "Al", "Al", "Al", "Al", "Al", "N", "N", "N", "N", "N", "N", "N", "N", "N", "Al", "Al", "Al", "Al", "Al", "Al", "Al", "Al", "Al", "N", "N", "N", "N", "N", "N", "N", "N", "N", "Al", "Al", "Al", "Al", "Al", "Al", "Al", "Al", "Al", "Ta", "Ta", "Ta", "Ta", "Ta", "Ta", "Ta", "Ta", "Ta", "Ta", "Ta", "B", "B", "B", "B", "B", "B", "B", "B", "Ta", "Ta", "Ta", "Ta", "Ta", "Ta", "Ta", "Ta", "Ta", "Ta", "Ta", "Ta", "Ta", "Ta", "Ta", "Ta", "B", "B", "B", "B", "B", "B", "B", "B", "Ta", "Ta", "Ta", "Ta", "Ta", "Ta", "Ta", "Ta", "Ta", "Ta", "Ta", "Ta"], "cartesian_positions_angstrom": [[6.21, 4.059, -15.019], [8.563, 0.047, -15.012], [3.857, 0.047, -15.011], [1.551, 4.079, -14.992], [-1.722, 6.029, -14.33], [4.825, 6.029, -14.331], [0.168, 6.022, -14.323], [2.936, 6.022, -14.322], [0.581, 1.991, -14.307], [7.166, 1.992, -14.312], [5.255, 1.991, -14.312], [2.522, 1.991, -14.307], [1.553, 7.968, -13.62], [-3.106, 7.989, -13.532], [-0.779, 3.962, -13.531], [3.885, 3.962, -13.531], [6.212, 5.352, -12.372], [8.531, 1.296, -12.349], [3.894, 1.294, -12.352], [1.554, 5.381, -12.353], [6.212, 2.671, -12.261], [-0.791, 6.693, -12.261], [3.899, 6.692, -12.262], [1.553, 2.673, -12.222], [6.208, 0.008, -11.457], [7.711, 2.596, -10.366], [4.715, 2.597, -10.364], [3.056, 5.47, -10.365], [0.051, 5.469, -10.364], [4.558, 8.063, -10.363], [-1.449, 8.061, -10.361], [6.213, 5.368, -10.319], [1.554, 2.689, -10.165], [6.212, 0.001, -10.004], [-3.106, 7.23, -9.82], [-1.496, 4.445, -9.814], [4.602, 4.445, -9.813], [-0.034, 1.771, -9.648], [3.142, 1.771, -9.649], [1.553, 4.52, -9.644], [3.107, 7.17, -9.532], [6.212, 1.794, -9.528], [0.0, 7.169, -9.53], [-3.106, 7.192, -7.894], [-1.533, 4.47, -7.89], [4.639, 4.471, -7.889], [-0.011, 1.786, -7.787], [3.117, 1.786, -7.788], [1.553, 4.496, -7.784], [3.115, 7.166, -7.701], [-0.009, 7.166, -7.7], [6.212, 1.804, -7.697], [6.212, 5.378, -7.272], [1.553, 2.688, -7.182], [-4.638, 8.065, -7.156], [-1.574, 8.065, -7.156], [4.65, 2.707, -7.154], [-1.545, 2.707, -7.153], [-0.013, 5.363, -7.154], [3.118, 5.363, -7.154], [6.212, -0.001, -7.102], [0.011, -0.002, -5.28], [-1.548, 2.698, -5.278], [-3.106, 5.378, -5.35], [3.094, -0.002, -5.28], [1.553, 2.689, -5.297], [-0.006, 5.37, -5.278], [6.212, -0.001, -5.243], [4.653, 2.698, -5.278], [3.112, 5.37, -5.278], [3.112, 7.169, -4.667], [6.211, 1.8, -4.667], [4.667, 4.487, -4.672], [-3.106, 7.162, -4.673], [0.004, 1.794, -4.67], [-1.562, 4.487, -4.672], [-0.007, 7.169, -4.667], [3.102, 1.794, -4.67], [1.553, 4.478, -4.67], [3.106, 7.173, -2.781], [6.212, 1.793, -2.781], [4.659, 4.483, -2.781], [-3.106, 7.173, -2.781], [0.0, 1.793, -2.781], [-1.553, 4.483, -2.781], [0.0, 7.173, -2.781], [3.106, 1.793, -2.781], [1.553, 4.483, -2.781], [0.0, 0.0, -2.193], [-1.553, 2.69, -2.193], [-3.106, 5.38, -2.193], [3.106, 0.0, -2.193], [1.553, 2.69, -2.193], [0.0, 5.38, -2.193], [6.212, 0.0, -2.193], [4.659, 2.69, -2.193], [3.106, 5.38, -2.193], [0.0, 0.0, -0.294], [-1.553, 2.69, -0.294], [-3.106, 5.38, -0.294], [3.106, 0.0, -0.294], [1.553, 2.69, -0.294], [0.0, 5.38, -0.294], [6.212, 0.0, -0.294], [4.659, 2.69, -0.294], [3.106, 5.38, -0.294], [3.106, 7.173, 0.294], [6.212, 1.793, 0.294], [4.659, 4.483, 0.294], [-3.106, 7.173, 0.294], [0.0, 1.793, 0.294], [-1.553, 4.483, 0.294], [0.0, 7.173, 0.294], [3.106, 1.793, 0.294], [1.553, 4.483, 0.294], [3.106, 7.173, 2.193], [6.212, 1.793, 2.193], [4.659, 4.483, 2.193], [-3.106, 7.173, 2.193], [0.0, 1.793, 2.193], [-1.553, 4.483, 2.193], [0.0, 7.173, 2.193], [3.106, 1.793, 2.193], [1.553, 4.483, 2.193], [0.0, 0.0, 2.781], [-1.553, 2.69, 2.781], [-3.106, 5.38, 2.781], [3.106, 0.0, 2.781], [1.553, 2.69, 2.781], [0.0, 5.38, 2.781], [6.212, 0.0, 2.781], [4.659, 2.69, 2.781], [3.106, 5.38, 2.781], [-0.009, 0.005, 4.695], [-1.553, 2.679, 4.696], [-3.117, 5.374, 4.694], [3.106, 0.012, 4.694], [1.553, 2.69, 4.688], [0.011, 5.374, 4.694], [6.221, 0.005, 4.695], [4.659, 2.691, 4.688], [3.106, 5.38, 4.688], [3.106, 7.163, 5.272], [6.203, 1.798, 5.271], [4.64, 4.474, 5.274], [-3.113, 7.177, 5.234], [0.009, 1.798, 5.27], [-1.553, 4.476, 5.234], [0.007, 7.177, 5.234], [3.106, 1.815, 5.272], [1.572, 4.473, 5.273], [0.01, 7.179, 7.133], [-3.115, 7.179, 7.133], [-1.552, 4.472, 7.132], [0.018, 1.803, 7.209], [6.194, 1.803, 7.209], [3.106, 7.155, 7.209], [3.106, 1.838, 7.197], [1.59, 4.464, 7.201], [4.623, 4.465, 7.201], [3.106, 0.025, 7.638], [0.018, 5.37, 7.642], [6.195, 5.37, 7.642], [7.765, 2.694, 7.716], [4.663, 8.067, 7.722], [1.549, 8.067, 7.723], [4.65, 2.697, 7.831], [1.562, 2.697, 7.831], [3.106, 5.373, 7.836], [3.104, 0.047, 9.494], [0.034, 5.357, 9.5], [6.177, 5.357, 9.5], [-1.553, 2.701, 9.643], [4.669, 8.06, 9.652], [1.538, 8.06, 9.653], [4.658, 2.694, 9.869], [1.554, 2.692, 9.87], [3.106, 5.384, 9.879], [-0.087, 7.126, 10.058], [-1.554, 4.565, 10.063], [-3.022, 7.125, 10.06], [6.274, 1.755, 10.267], [-0.065, 1.754, 10.268], [3.104, 7.25, 10.291], [3.106, 1.677, 10.428], [4.766, 4.547, 10.434], [1.446, 4.546, 10.434], [-1.547, 6.203, 12.484], [1.195, 2.487, 12.512], [5.02, 2.488, 12.513], [3.109, 5.798, 12.527], [-1.551, 3.405, 12.531], [0.833, 7.666, 12.548], [-3.933, 7.668, 12.553], [7.767, 0.821, 13.574], [5.458, 4.959, 13.699], [0.762, 4.958, 13.701], [3.111, 0.949, 13.726], [4.047, 6.859, 14.463], [2.168, 6.856, 14.462], [-2.511, 6.913, 14.488], [-0.154, 2.864, 14.501], [-0.589, 6.914, 14.489], [6.372, 2.866, 14.503], [1.684, 2.854, 14.665], [4.532, 2.854, 14.665], [-1.549, 4.81, 15.172], [5.473, 0.767, 15.165], [0.746, 0.766, 15.165], [3.11, 4.77, 15.178], [5.44, 6.207, 16.512], [7.77, 2.164, 16.497], [0.782, 6.206, 16.513], [3.111, 2.168, 16.54], [3.11, 7.556, 16.598], [5.46, 3.539, 16.67], [-1.549, 7.575, 16.626], [0.76, 3.538, 16.669], [3.111, 4.925, 17.947], [5.444, 0.892, 17.951], [-1.548, 4.932, 17.959], [0.778, 0.892, 17.951], [4.493, 6.878, 18.654], [6.833, 2.838, 18.662], [-0.165, 6.881, 18.658], [2.164, 2.842, 18.668], [1.73, 6.879, 18.654], [4.059, 2.844, 18.668], [-2.93, 6.882, 18.658], [-0.611, 2.84, 18.662], [7.77, 0.758, 19.35], [5.444, 4.801, 19.358], [3.112, 0.763, 19.361], [0.779, 4.801, 19.358], [3.113, 6.196, 20.683], [5.445, 2.161, 20.686], [-1.546, 6.202, 20.702], [0.782, 2.16, 20.686], [0.783, 7.558, 20.802], [3.112, 3.523, 20.789], [-3.875, 7.558, 20.802], [-1.546, 3.518, 20.805]]}, "structure_relaxed_in_r2scan": {"lattice_angstrom": [[9.318, 0.0, 0.0], [-4.659, 8.069, 0.0], [1.538, -3.163, 37.165]], "species": ["Ta", "Ta", "Ta", "Ta", "B", "B", "B", "B", "B", "B", "B", "B", "Ta", "Ta", "Ta", "Ta", "Ta", "Ta", "Ta", "Ta", "Ta", "Ta", "Ta", "Ta", "B", "N", "N", "N", "N", "N", "N", "N", "N", "N", "Al", "Al", "Al", "Al", "Al", "Al", "Al", "Al", "Al", "N", "N", "N", "N", "N", "N", "N", "N", "N", "Al", "Al", "Al", "Al", "Al", "Al", "Al", "Al", "Al", "N", "N", "N", "N", "N", "N", "N", "N", "N", "Al", "Al", "Al", "Al", "Al", "Al", "Al", "Al", "Al", "N", "N", "N", "N", "N", "N", "N", "N", "N", "Al", "Al", "Al", "Al", "Al", "Al", "Al", "Al", "Al", "N", "N", "N", "N", "N", "N", "N", "N", "N", "Al", "Al", "Al", "Al", "Al", "Al", "Al", "Al", "Al", "N", "N", "N", "N", "N", "N", "N", "N", "N", "Al", "Al", "Al", "Al", "Al", "Al", "Al", "Al", "Al", "N", "N", "N", "N", "N", "N", "N", "N", "N", "Al", "Al", "Al", "Al", "Al", "Al", "Al", "Al", "Al", "N", "N", "N", "N", "N", "N", "N", "N", "N", "Al", "Al", "Al", "Al", "Al", "Al", "Al", "Al", "Al", "N", "N", "N", "N", "N", "N", "N", "N", "N", "Al", "Al", "Al", "Al", "Al", "Al", "Al", "Al", "Al", "Ta", "Ta", "Ta", "Ta", "Ta", "Ta", "Ta", "Ta", "Ta", "Ta", "Ta", "B", "B", "B", "B", "B", "B", "B", "B", "Ta", "Ta", "Ta", "Ta", "Ta", "Ta", "Ta", "Ta", "Ta", "Ta", "Ta", "Ta", "Ta", "Ta", "Ta", "Ta", "B", "B", "B", "B", "B", "B", "B", "B", "Ta", "Ta", "Ta", "Ta", "Ta", "Ta", "Ta", "Ta", "Ta", "Ta", "Ta", "Ta"], "cartesian_positions_angstrom": [[6.224, 4.059, -15.032], [8.567, 0.031, -15.03], [3.879, 0.039, -15.03], [1.564, 4.059, -14.999], [-1.729, 6.028, -14.338], [4.856, 6.026, -14.333], [0.22, 6.026, -14.332], [2.913, 6.022, -14.336], [0.562, 1.975, -14.305], [7.21, 1.994, -14.322], [5.241, 1.989, -14.326], [2.562, 1.98, -14.3], [1.564, 7.982, -13.62], [-3.096, 7.974, -13.552], [-0.768, 3.959, -13.558], [3.897, 3.953, -13.548], [6.22, 5.333, -12.392], [8.535, 1.265, -12.356], [3.904, 1.271, -12.367], [1.568, 5.395, -12.332], [6.226, 2.644, -12.26], [-0.776, 6.677, -12.266], [3.906, 6.685, -12.267], [1.551, 2.688, -12.213], [6.21, 0.023, -11.462], [7.71, 2.598, -10.315], [4.713, 2.604, -10.311], [3.05, 5.467, -10.325], [0.055, 5.47, -10.325], [4.555, 8.065, -10.324], [-1.448, 8.062, -10.326], [6.209, 5.37, -10.315], [1.55, 2.698, -10.134], [6.21, 0.005, -9.999], [-3.105, 7.231, -9.836], [-1.498, 4.446, -9.826], [4.603, 4.446, -9.821], [-0.029, 1.778, -9.651], [3.133, 1.778, -9.659], [1.552, 4.517, -9.636], [3.107, 7.171, -9.531], [6.209, 1.802, -9.52], [-0.003, 7.172, -9.527], [-3.106, 7.19, -7.863], [-1.537, 4.475, -7.856], [4.642, 4.475, -7.854], [-0.011, 1.786, -7.759], [3.116, 1.786, -7.762], [1.553, 4.498, -7.75], [3.113, 7.168, -7.678], [-0.007, 7.168, -7.675], [6.212, 1.803, -7.668], [6.212, 5.38, -7.275], [1.553, 2.688, -7.192], [-4.636, 8.066, -7.164], [-1.576, 8.067, -7.165], [4.647, 2.71, -7.162], [-1.543, 2.71, -7.161], [-0.015, 5.363, -7.158], [3.12, 5.363, -7.158], [6.212, 0.0, -7.107], [0.011, 0.0, -5.269], [-1.547, 2.699, -5.267], [-3.106, 5.379, -5.33], [3.095, 0.0, -5.27], [1.553, 2.689, -5.285], [-0.005, 5.371, -5.266], [6.212, -0.001, -5.233], [4.653, 2.699, -5.268], [3.11, 5.372, -5.266], [3.113, 7.17, -4.676], [6.212, 1.801, -4.678], [4.667, 4.488, -4.68], [-3.106, 7.163, -4.681], [0.004, 1.796, -4.679], [-1.561, 4.488, -4.68], [-0.007, 7.17, -4.676], [3.102, 1.796, -4.679], [1.553, 4.478, -4.678], [3.106, 7.173, -2.781], [6.212, 1.793, -2.781], [4.659, 4.483, -2.781], [-3.106, 7.173, -2.781], [0.0, 1.793, -2.781], [-1.553, 4.483, -2.781], [0.0, 7.173, -2.781], [3.106, 1.793, -2.781], [1.553, 4.483, -2.781], [0.0, 0.0, -2.193], [-1.553, 2.69, -2.193], [-3.106, 5.38, -2.193], [3.106, 0.0, -2.193], [1.553, 2.69, -2.193], [0.0, 5.38, -2.193], [6.212, 0.0, -2.193], [4.659, 2.69, -2.193], [3.106, 5.38, -2.193], [0.0, 0.0, -0.294], [-1.553, 2.69, -0.294], [-3.106, 5.38, -0.294], [3.106, 0.0, -0.294], [1.553, 2.69, -0.294], [0.0, 5.38, -0.294], [6.212, 0.0, -0.294], [4.659, 2.69, -0.294], [3.106, 5.38, -0.294], [3.106, 7.173, 0.294], [6.212, 1.793, 0.294], [4.659, 4.483, 0.294], [-3.106, 7.173, 0.294], [0.0, 1.793, 0.294], [-1.553, 4.483, 0.294], [0.0, 7.173, 0.294], [3.106, 1.793, 0.294], [1.553, 4.483, 0.294], [3.106, 7.173, 2.193], [6.212, 1.793, 2.193], [4.659, 4.483, 2.193], [-3.106, 7.173, 2.193], [0.0, 1.793, 2.193], [-1.553, 4.483, 2.193], [0.0, 7.173, 2.193], [3.106, 1.793, 2.193], [1.553, 4.483, 2.193], [0.0, 0.0, 2.781], [-1.553, 2.69, 2.781], [-3.106, 5.38, 2.781], [3.106, 0.0, 2.781], [1.553, 2.69, 2.781], [0.0, 5.38, 2.781], [6.212, 0.0, 2.781], [4.659, 2.69, 2.781], [3.106, 5.38, 2.781], [-0.009, 0.004, 4.679], [-1.553, 2.679, 4.68], [-3.118, 5.373, 4.679], [3.106, 0.013, 4.679], [1.556, 2.691, 4.676], [0.012, 5.373, 4.679], [6.22, 0.004, 4.68], [4.656, 2.69, 4.676], [3.106, 5.376, 4.676], [3.106, 7.159, 5.28], [6.2, 1.799, 5.28], [4.64, 4.471, 5.292], [-3.111, 7.175, 5.245], [0.012, 1.799, 5.28], [-1.552, 4.477, 5.244], [0.006, 7.175, 5.246], [3.106, 1.814, 5.294], [1.572, 4.471, 5.292], [0.006, 7.175, 7.124], [-3.112, 7.175, 7.122], [-1.552, 4.477, 7.12], [0.022, 1.804, 7.187], [6.191, 1.804, 7.189], [3.106, 7.148, 7.187], [3.106, 1.832, 7.204], [1.588, 4.461, 7.201], [4.623, 4.46, 7.199], [3.106, 0.016, 7.683], [0.016, 5.369, 7.683], [6.195, 5.368, 7.679], [7.766, 2.694, 7.73], [4.662, 8.066, 7.734], [1.551, 8.066, 7.736], [4.652, 2.693, 7.878], [1.561, 2.693, 7.878], [3.106, 5.37, 7.875], [3.105, 0.029, 9.525], [0.031, 5.362, 9.523], [6.179, 5.36, 9.516], [-1.55, 2.69, 9.612], [4.658, 8.068, 9.62], [1.556, 8.069, 9.624], [4.661, 2.686, 9.886], [1.552, 2.686, 9.886], [3.105, 5.381, 9.874], [-0.057, 7.137, 10.125], [-1.556, 4.55, 10.133], [-3.05, 7.131, 10.127], [6.288, 1.756, 10.285], [-0.072, 1.752, 10.282], [3.108, 7.25, 10.292], [3.107, 1.659, 10.478], [4.767, 4.551, 10.473], [1.446, 4.549, 10.474], [-1.547, 6.242, 12.536], [1.157, 2.476, 12.539], [5.056, 2.482, 12.54], [3.113, 5.886, 12.576], [-1.555, 3.479, 12.654], [0.828, 7.683, 12.653], [-3.92, 7.679, 12.655], [7.774, 0.868, 13.702], [5.454, 4.963, 13.76], [0.765, 4.973, 13.758], [3.109, 0.996, 13.763], [4.066, 6.884, 14.532], [2.158, 6.886, 14.533], [-2.525, 6.93, 14.538], [-0.166, 2.88, 14.562], [-0.575, 6.935, 14.538], [6.384, 2.883, 14.569], [1.706, 2.882, 14.698], [4.506, 2.877, 14.707], [-1.546, 4.827, 15.241], [5.46, 0.789, 15.223], [0.764, 0.785, 15.226], [3.108, 4.809, 15.222], [5.434, 6.224, 16.567], [7.765, 2.175, 16.556], [0.784, 6.227, 16.558], [3.112, 2.189, 16.59], [3.115, 7.569, 16.642], [5.46, 3.551, 16.703], [-1.55, 7.584, 16.659], [0.765, 3.548, 16.702], [3.11, 4.927, 17.977], [5.442, 0.902, 17.986], [-1.552, 4.949, 17.997], [0.777, 0.906, 17.992], [4.457, 6.899, 18.692], [6.802, 2.862, 18.695], [-0.202, 6.897, 18.691], [2.132, 2.859, 18.696], [1.759, 6.896, 18.693], [4.088, 2.861, 18.702], [-2.9, 6.902, 18.7], [-0.589, 2.867, 18.699], [7.768, 0.787, 19.39], [5.434, 4.826, 19.393], [3.11, 0.787, 19.4], [0.781, 4.824, 19.392], [3.101, 6.224, 20.73], [5.434, 2.18, 20.716], [-1.553, 6.22, 20.751], [0.775, 2.182, 20.713], [0.772, 7.581, 20.817], [3.11, 3.536, 20.819], [-3.876, 7.581, 20.821], [-1.554, 3.546, 20.836]]}}], "notes_on_the_results": {"notes": ["the search could add or remove atoms at the chemical potentials given, as if from a reservoir, and the interface energy includes what that gained; had the two crystals been their only source, with pure elements left over, the same cells would give 3.46 J/m², or less if those elements reacted in turn"]}, "run_times": ["structure search with the learned potential PET-MAD, 2 runs (186 to 242 atoms): 991 to 1,214 s each on 16 vCPUs (AMD EPYC, Intel Xeon).", "r²SCAN relaxation in our DFT code, 2 runs (186 to 242 atoms): 284 to 300 s each on 16 vCPUs (AMD EPYC).", "r²SCAN single point in our DFT code (186 atoms): 542 s on 16 vCPUs (AMD EPYC).", "r²SCAN single point in our DFT code (242 atoms): 223 s on 16 vCPUs (AMD EPYC)."]}